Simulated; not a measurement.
{"material": "amorphous SiO₂/largely crystalline HfO₂ with an oxide layer of 75% Ca and 25% Sr", "family": "dipole layers between amorphous silica and largely crystalline hafnia", "design": {"dopant": "Sr", "codopant": "Ca", "share": 75}, "added_cations_1e14_per_cm2": {"Ca": 5.44, "Sr": 1.81}, "method": "Learned potentials made this structure. NEP89 quenched the two films, and PET-MAD relaxed them, and then, with every mass set to 25 u, melted the middle of the stack at 5000 K, held it at 3200 K for 4.5 ps, cooled it to 1400 K in 9 ps and then to 100 K, and relaxed it. r²SCAN at 500 eV (PAW, Γ point, dipole correction) then relaxed it for up to 12 steps, towards 0.12 eV/Å. Atoms tagged 0 stayed where the potentials put them, and those tagged 2 moved as one body. The undoped stacks' and crystalline oxides' values were calculated beforehand in the DFT code, with the same PAW files. A threshold shift is the vacuum step of a blank, which is the same stack with a layer of HfO₂, less this stack's.", "check_against_measurements": "This method missed its check: for six elements, differences between mean shifts were 0.32 V off, where 0.25 was allowed and predicting no change gives 0.44. That supports a large change's direction, and not its size. The other quantities are unchecked. No measured shift was compared for Ca. Measured with Sr alone, in other stacks: the most negative of five caps of unknown dose (Kirsch et al., Applied Physics Letters, 2008), whose shifts were 0.25 to 0.6 V in size (Sivasubramani et al., VLSI Symposium 2007).", "limits": "There is no silicon channel, gate metal or fixed charge, and the layer was put at the interface by hand. The potentials have no explicit long-range electrostatics. PET-MAD's energies favour large dipoles more than r²SCAN's do, so it probably exaggerates differences between layers. The slab's free faces can set its gap. The melt's height is fixed by an assumed volume for each oxide, which the added thickness mostly repeats.", "note": "This is one small glass. Its step scatters from glass to glass by 0.6 to 1.2 V, depending on the layer, so only the mean of many is a prediction. A state's shares are as the DFT code divides it among the atoms, and another division would give other shares.", "zero_of_the_shifts": "The blank only adds HfO₂ to HfO₂, which should shift nothing, yet its vacuum step lies 0.26 ± 0.05 V from that of the stack with no layer, for an unknown cause. So the zero of these shifts is unsure by about that much, and those from the blank were mostly more negative than the measured ones.", "threshold_shift_of_all_cells_V": {"mean": -0.994, "standard_error": 0.088, "cells": 128, "mean_from_the_stack_with_no_layer": -0.729}, "r2SCAN": {"vacuum_step_hafnia_less_silica_eV": -0.749, "slab_gap_eV": 3.546, "highest_filled_state_shares": {"O": 0.93, "Si": 0.01, "Hf": 0.0, "Ca": 0.06, "Sr": 0.0}, "lowest_empty_state_shares": {"O": 0.41, "Si": 0.01, "Hf": 0.58, "Ca": 0.0, "Sr": 0.0}, "threshold_shift_V": -0.859, "largest_force_left_eV_per_angstrom": 0.078, "dopants": {"Ca": {"effective_coordination_number": 4.52, "oxygen_bond_angstrom": 2.333, "share_of_its_oxygens_on_Si": 0.65, "share_of_its_oxygens_on_Hf": 0.48}, "Sr": {"effective_coordination_number": 5.25, "oxygen_bond_angstrom": 2.567, "share_of_its_oxygens_on_Si": 0.64, "share_of_its_oxygens_on_Hf": 0.45}}, "Si_O_Si_bridges": 41, "oxygens_on_one_Si": 14, "O_O_bonds": 0}, "structure_from_the_learned_potentials": {"cell_angstrom": [10.5, 10.5, 29.0], "elements": "O O O Si O Si O Si O O O Si Si O Si O Si O O Si O O O Si Si O O O Si Si O Si O Si O Si O Si O Si O O Si O Si O O O O Si O O O O O O O O O O Si O Si O Si O O O O O Si O Hf Hf O Hf O O O O O O Hf O Hf Hf O Hf O Hf O O O O O Hf Hf Hf O O Hf O Hf O O O O Hf Hf O O O Hf O O O Hf O O Hf O O O Hf O O O O O O Hf O Hf O O O Hf O O Hf O O Hf O Ca Ca O Sr Ca Ca O Ca Sr O O O Ca O O O", "tags": "1110100110100011111010010000001110010101011001001011010100111100100011102221121221221211112211121112121211212121221211222122212121112122121212211111111111111111", "positions_angstrom": [[2.525, 5.857, 10.124], [5.756, 1.189, 12.534], [4.634, 0.414, 10.069], [3.048, 6.274, 8.665], [5.982, 6.09, 10.14], [3.704, 4.766, 6.199], [3.866, 1.414, 7.71], [4.484, 1.023, 11.583], [1.122, 9.394, 12.769], [5.513, 8.206, 5.585], [6.911, 4.981, 12.346], [8.765, 9.824, 6.517], [5.03, 0.634, 8.527], [2.208, 0.648, 5.761], [2.401, 9.246, 11.801], [6.48, 8.394, 12.822], [5.683, 7.392, 9.214], [8.892, 9.125, 14.842], [8.256, 1.471, 10.084], [8.962, 6.721, 6.709], [9.643, 5.842, 17.656], [8.94, 5.704, 7.988], [10.147, 10.12, 5.673], [10.171, 5.816, 16.028], [7.987, 1.631, 8.504], [7.657, 6.452, 5.738], [0.04, 3.918, 9.146], [5.44, 9.821, 7.635], [5.764, 9.775, 6.028], [8.961, 4.293, 8.785], [3.395, 10.495, 12.322], [9.114, 10.022, 16.124], [1.232, 1.528, 9.346], [3.611, 1.467, 6.109], [2.461, 5.691, 5.596], [2.371, 6.286, 11.702], [8.666, 0.412, 7.707], [9.255, 0.419, 10.835], [1.766, 6.825, 7.843], [1.1, 10.384, 9.28], [6.324, 6.992, 7.782], [8.164, 7.123, 11.257], [2.875, 3.479, 12.294], [6.371, 1.542, 8.577], [6.106, 6.777, 6.177], [8.332, 9.851, 11.638], [8.414, 3.063, 7.855], [5.112, 5.533, 5.773], [2.141, 9.612, 10.222], [1.471, 6.856, 6.234], [6.398, 8.622, 10.048], [10.136, 10.016, 9.868], [4.819, 0.511, 5.433], [2.81, 2.812, 13.767], [8.879, 8.308, 7.114], [3.254, 5.069, 12.46], [3.632, 4.993, 7.82], [3.628, 3.132, 5.787], [3.103, 7.777, 11.863], [1.511, 3.428, 11.369], [7.268, 8.533, 11.47], [7.799, 0.449, 16.377], [1.202, 9.896, 6.179], [1.726, 8.403, 5.7], [7.305, 5.716, 11.012], [1.096, 9.805, 7.784], [4.09, 7.516, 8.863], [7.354, 10.024, 5.701], [8.141, 4.529, 10.17], [3.9, 2.554, 11.407], [0.593, 2.718, 10.272], [10.402, 6.494, 5.967], [4.1, 9.407, 23.133], [9.356, 9.402, 23.145], [5.246, 0.654, 23.567], [2.953, 9.425, 19.484], [1.73, 4.101, 19.905], [0.32, 2.402, 21.749], [5.013, 4.278, 15.961], [5.572, 5.906, 21.748], [5.242, 4.157, 23.562], [4.311, 5.905, 17.766], [4.096, 5.904, 23.133], [8.102, 2.403, 21.562], [5.842, 0.797, 17.687], [1.438, 0.654, 22.031], [6.95, 4.143, 19.884], [0.456, 7.667, 18.124], [1.583, 9.434, 17.949], [8.26, 5.891, 19.428], [0.323, 9.404, 21.75], [8.098, 5.906, 21.562], [1.722, 0.698, 19.895], [9.714, 2.479, 17.936], [4.206, 4.178, 19.579], [1.432, 7.653, 22.027], [5.538, 4.169, 17.942], [3.178, 2.35, 19.379], [6.955, 7.572, 19.886], [2.806, 0.659, 23.506], [0.434, 0.747, 18.175], [10.5, 7.649, 23.56], [3.125, 5.947, 19.446], [5.242, 7.655, 23.564], [4.503, 2.42, 17.852], [7.033, 2.603, 17.762], [8.06, 0.655, 23.524], [5.74, 7.469, 17.863], [4.097, 2.404, 23.135], [4.225, 0.387, 19.105], [2.845, 5.901, 21.544], [9.45, 7.656, 19.496], [1.434, 4.152, 22.028], [2.851, 9.415, 21.545], [1.702, 5.88, 18.044], [5.578, 9.407, 21.754], [8.252, 2.443, 19.448], [5.727, 7.683, 15.956], [2.803, 4.156, 23.501], [9.354, 2.4, 23.145], [0.317, 5.901, 21.745], [9.483, 4.235, 19.684], [8.057, 7.655, 23.518], [6.688, 4.155, 22.044], [10.499, 4.151, 23.563], [7.23, 3.031, 14.36], [2.85, 2.402, 21.544], [4.168, 7.855, 19.236], [2.803, 7.656, 23.496], [10.426, 0.57, 16.067], [8.136, 9.386, 19.408], [6.954, 5.816, 17.844], [9.352, 5.9, 23.144], [0.559, 4.426, 16.132], [8.056, 4.154, 23.518], [8.106, 9.412, 21.563], [0.47, 4.105, 18.294], [0.004, 0.652, 23.565], [1.671, 7.646, 19.888], [6.692, 0.656, 22.048], [9.455, 9.248, 17.574], [5.576, 2.405, 21.754], [6.687, 7.656, 22.045], [9.076, 5.859, 14.898], [10.069, 7.659, 13.443], [7.37, 2.807, 12.217], [6.985, 0.747, 19.846], [6.688, 5.684, 14.628], [2.918, 5.219, 15.966], [6.444, 9.488, 14.752], [10.175, 1.705, 11.421], [5.12, 2.38, 14.668], [1.642, 0.731, 14.213], [0.929, 6.363, 12.331], [9.464, 0.545, 19.51], [0.605, 7.166, 16.041], [8.573, 2.563, 15.936], [1.731, 2.387, 17.934], [6.57, 9.357, 18.093], [5.082, 0.495, 15.932]]}, "structure_after_r2SCAN": {"cell_angstrom": [10.5, 10.5, 29.0], "elements": "O O O Si O Si O Si O O O Si Si O Si O Si O O Si O O O Si Si O O O Si Si O Si O Si O Si O Si O Si O O Si O Si O O O O Si O O O O O O O O O O Si O Si O Si O O O O O Si O Hf Hf O Hf O O O O O O Hf O Hf Hf O Hf O Hf O O O O O Hf Hf Hf O O Hf O Hf O O O O Hf Hf O O O Hf O O O Hf O O Hf O O O Hf O O O O O O Hf O Hf O O O Hf O O Hf O O Hf O Ca Ca O Sr Ca Ca O Ca Sr O O O Ca O O O", "tags": "1110100110100011111010010000001110010101011001001011010100111100100011102221121221221211112211121112121211212121221211222122212121112122121212211111111111111111", "positions_angstrom": [[2.57, 5.823, 10.126], [5.931, 1.006, 12.37], [4.57, 0.444, 10.04], [3.048, 6.274, 8.665], [5.944, 6.108, 10.101], [3.704, 4.766, 6.199], [3.866, 1.414, 7.71], [4.561, 0.963, 11.579], [1.241, 9.465, 12.841], [5.513, 8.206, 5.585], [6.786, 4.961, 12.248], [8.765, 9.824, 6.517], [5.03, 0.634, 8.527], [2.208, 0.648, 5.761], [2.456, 9.255, 11.828], [6.449, 8.309, 12.652], [5.674, 7.412, 9.187], [8.744, 9.329, 14.449], [8.253, 1.421, 10.068], [8.962, 6.721, 6.709], [9.566, 6.067, 17.148], [8.94, 5.704, 7.988], [10.147, 10.12, 5.673], [10.048, 6.021, 15.528], [7.987, 1.631, 8.504], [7.657, 6.452, 5.738], [0.04, 3.918, 9.146], [5.44, 9.821, 7.635], [5.764, 9.775, 6.028], [8.961, 4.293, 8.785], [3.531, 10.431, 12.345], [9.037, 10.284, 15.665], [1.268, 1.522, 9.295], [3.611, 1.467, 6.109], [2.461, 5.691, 5.596], [2.359, 6.3, 11.678], [8.666, 0.412, 7.707], [9.292, 0.408, 10.818], [1.766, 6.825, 7.843], [1.143, 10.379, 9.28], [6.324, 6.992, 7.782], [8.169, 7.091, 11.132], [2.849, 3.453, 12.327], [6.371, 1.542, 8.577], [6.106, 6.777, 6.177], [8.38, 9.792, 11.572], [8.414, 3.063, 7.855], [5.112, 5.533, 5.773], [2.173, 9.624, 10.248], [1.471, 6.856, 6.234], [6.428, 8.657, 9.947], [10.182, 10.006, 9.865], [4.819, 0.511, 5.433], [2.721, 2.899, 13.838], [8.879, 8.308, 7.114], [3.176, 5.07, 12.526], [3.632, 4.993, 7.82], [3.628, 3.132, 5.787], [3.131, 7.763, 11.861], [1.602, 3.382, 11.285], [7.299, 8.511, 11.351], [7.744, 0.71, 15.986], [1.202, 9.896, 6.179], [1.726, 8.403, 5.7], [7.26, 5.711, 10.959], [1.096, 9.805, 7.784], [4.09, 7.516, 8.863], [7.354, 10.024, 5.701], [8.104, 4.508, 10.139], [4.027, 2.537, 11.631], [0.619, 2.699, 10.228], [10.402, 6.494, 5.967], [4.032, 9.653, 22.576], [9.288, 9.648, 22.588], [5.178, 0.9, 23.01], [2.892, 9.673, 18.927], [1.673, 4.33, 19.355], [0.252, 2.648, 21.192], [5.052, 4.525, 15.423], [5.504, 6.152, 21.191], [5.174, 4.403, 23.005], [4.263, 6.127, 17.25], [4.028, 6.15, 22.575], [8.034, 2.649, 21.005], [5.821, 1.05, 17.204], [1.37, 0.9, 21.474], [6.872, 4.413, 19.32], [0.395, 7.904, 17.577], [1.585, 9.687, 17.313], [8.185, 6.143, 18.872], [0.255, 9.65, 21.193], [8.03, 6.152, 21.004], [1.644, 0.923, 19.343], [9.681, 2.694, 17.471], [4.139, 4.41, 19.052], [1.364, 7.899, 21.47], [5.504, 4.431, 17.435], [3.124, 2.597, 18.82], [6.888, 7.806, 19.346], [2.738, 0.905, 22.949], [0.334, 0.972, 17.701], [10.432, 7.895, 23.003], [3.05, 6.174, 18.875], [5.174, 7.901, 23.007], [4.46, 2.682, 17.301], [6.992, 2.87, 17.226], [7.992, 0.901, 22.967], [5.637, 7.731, 17.372], [4.029, 2.65, 22.578], [4.157, 0.65, 18.584], [2.777, 6.147, 20.986], [9.386, 7.886, 18.949], [1.366, 4.398, 21.471], [2.783, 9.661, 20.988], [1.608, 6.108, 17.497], [5.51, 9.653, 21.196], [8.178, 2.697, 18.903], [5.536, 8.102, 15.512], [2.735, 4.402, 22.944], [9.286, 2.646, 22.588], [0.249, 6.147, 21.188], [9.413, 4.489, 19.16], [7.989, 7.901, 22.961], [6.62, 4.401, 21.487], [10.431, 4.397, 23.006], [7.37, 2.852, 13.948], [2.782, 2.648, 20.987], [4.084, 8.097, 18.727], [2.735, 7.902, 22.939], [10.369, 0.797, 15.579], [8.077, 9.62, 18.878], [6.898, 6.107, 17.262], [9.284, 6.146, 22.587], [0.391, 4.603, 15.611], [7.988, 4.4, 22.961], [8.038, 9.658, 21.005], [0.401, 4.349, 17.789], [-0.064, 0.898, 23.008], [1.591, 7.92, 19.318], [6.624, 0.902, 21.49], [9.438, 9.531, 17.112], [5.508, 2.651, 21.197], [6.619, 7.902, 21.488], [8.929, 6.061, 14.428], [10.054, 7.879, 13.211], [7.379, 2.824, 11.895], [6.896, 1.021, 19.284], [6.532, 6.216, 14.279], [2.824, 4.949, 15.188], [6.386, 9.855, 14.263], [10.195, 1.729, 11.33], [5.271, 2.612, 14.299], [2.271, 0.472, 14.644], [0.898, 6.406, 12.232], [9.381, 0.781, 19.04], [0.449, 7.393, 15.504], [8.85, 2.805, 15.359], [1.688, 2.615, 17.364], [6.496, 9.607, 17.618], [4.89, 0.694, 15.495]]}, "run_times": ["melt and quench of 2 cells with the learned potential PET-MAD, 64 runs (160 atoms): 1,913 to 5,039 s each on 4 vCPUs (AMD EPYC, Intel Xeon).", "r²SCAN relaxation, 128 runs (160 atoms): 140 to 830 s each on 16 vCPUs (AMD EPYC, Intel Xeon).", "HSE06 single point, 4 runs (160 atoms): 437 to 638 s each on 16 vCPUs (AMD EPYC)."]}